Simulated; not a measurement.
{"formula": "RbTiBr3", "space_group": "P-1", "property": "dielectric response", "method": {"name": "r²SCAN+U+rVV10 (U = 1.4 eV on Ti) finite displacements for the vibrations and the Born charges, by forces and Berry phases, and HSE06 perturbation theory for the electronic permittivity, at 0 K, in its magnetic order", "program": "dft", "known_error": "In our tests of this method on magnetic insulators in which HSE06 gave a value, most of them with a U, the electronic permittivity was typically 5% from the measured one (12 crystals, whose mean errors reached 10%), and the static one typically 7% (15, many measured at room temperature, whose mean errors reached 21%)."}, "notes": ["Perturbation theory here doesn't take r²SCAN with spin, so the electronic permittivity is HSE06's, on the same structure.", "The indices and the reflectance, at normal incidence, hold well below the gap and above the vibrations, and the polarisability is by Clausius and Mossotti's relation. A single permittivity is a mean over directions, and the single index and the reflectance follow from the mean electronic permittivity. The principal indices are listed lowest first, and the birefringence is their spread.", "Tensors have x along a and y in the plane of a and b, and a Born tensor is that of the atom at its site's listed position, with a row for each direction of the field. An element's sites are numbered in the structure's order.", "The listed frequencies are harmonic, at Γ and transverse, with each degenerate set given once. Stability away from Γ wasn't calculated.", "The remaining notes are on the crystal's structure and ground state.", "In our tests on five chlorides and bromides, the gap in r²SCAN with a U was up to 1.5 eV too narrow.", "r²SCAN+U+rVV10 can choose the wrong magnetic order, or give one to a crystal that really has none.", "With a U, an order of the d orbitals can distort a crystal far more than it really does."], "caution": "Some of these results are doubtful; see the notes after them.", "values": {"static_permittivity": 7.58, "electronic_permittivity": 3.26, "ionic_permittivity": 4.32, "refractive_index": 1.81, "principal_refractive_indices": [1.756, 1.761, 1.897], "birefringence": 0.14, "reflectance_below_the_gap": 0.082, "electronic_polarisability_Å3_per_formula_unit": 15.8, "static_permittivity_tensor": [[8.36, 1.37, 1.24], [1.37, 7.24, 0.12], [1.24, 0.12, 7.14]], "electronic_permittivity_tensor": [[3.6, 0.01, 0.02], [0.01, 3.1, -0.01], [0.02, -0.01, 3.09]], "born_charges_e": [{"site": "Rb", "mean": 1.33, "tensor": [[1.25, -0.02, -0.02], [-0.05, 1.38, -0.01], [-0.05, -0.01, 1.37]]}, {"site": "Ti1", "mean": 1.73, "tensor": [[2.16, 0.13, 0.08], [0.09, 1.49, -0.02], [0.09, -0.02, 1.53]]}, {"site": "Ti2", "mean": 1.74, "tensor": [[2.18, 0.03, 0.15], [0.06, 1.54, 0.02], [0.12, 0.02, 1.49]]}, {"site": "Br1", "mean": -1.02, "tensor": [[-1.14, -0.02, -0.04], [-0.04, -0.67, 0.01], [0.01, 0.02, -1.25]]}, {"site": "Br2", "mean": -1.03, "tensor": [[-1.14, 0, -0.03], [-0.01, -1.11, 0.24], [-0.06, 0.24, -0.83]]}, {"site": "Br3", "mean": -1.02, "tensor": [[-1.14, -0.04, -0.02], [0.02, -1.12, -0.24], [-0.01, -0.26, -0.8]]}], "infrared_active_frequencies_cm-1": [38, 53, 57, 66, 89, 92, 94, 97, 121, 198, 199, 211, 239, 240, 253], "permittivity_that_each_adds": [1.79, 1.15, 0.01, 0.68, 0.01, 0.01, 0.02, 0.02, 0.0, 0.01, 0.03, 0.32, 0.13, 0.14, 0.0], "other_optical_frequencies_cm-1": [13, 36, 48, 62, 75, 78, 91, 99, 132, 133, 136, 167], "highest_polar_longitudinal_frequency_cm-1": 257}, "structure": {"cell": {"a": 6.451, "b": 7.447, "c": 7.452, "alpha": 60.03, "beta": 84.05, "gamma": 85.25}, "sites": [["Rb", "2i", 0.2453, 0.3397, 0.3326], ["Ti", "1a", 0, 0, 0], ["Ti", "1d", 0.5, 0, 0], ["Br", "2i", 0.222, 0.8349, 0.3359], ["Br", "2i", 0.237, 0.3357, 0.8322], ["Br", "2i", 0.2905, 0.8312, 0.8318]], "relaxed_in": "r²SCAN+U+rVV10 (U = 1.4 eV on Ti)", "starting_structure": "a calculated one from the Materials Project"}, "ground_state": {"method": "r²SCAN+U+rVV10", "program": "dft", "energy_above_hull_meV_per_atom": 0, "magnetic_order": "antiferromagnetic"}, "notes_on_the_results": {"notes": ["Of the 4.32 that the ions add to the mean permittivity, 1.79 comes from the vibration at 38 cm⁻¹ (kinetic energy 76% Rb and 20% Br), 1.15 from that at 53 cm⁻¹ (75% Rb and 22% Br) and 0.68 from that at 66 cm⁻¹ (73% Rb and 23% Br). The polar vibrations' mean frequency, weighted by what each adds and taken over inverse squares, is 48 cm⁻¹.", "The lowest optical vibration's kinetic energy is 100% Br, and the highest one's 80% Ti and 20% Br.", "The lowest frequency is too near zero to tell whether the crystal would distort, since for such a vibration a real one under 20 cm⁻¹ can't be told from an imaginary one.", "The structure's symmetry forbids piezoelectricity.", "For comparison, the crystal was relaxed again and calculated wholly in PBEsol, with a U of 4 eV on Ti, without dispersion forces. Its volume there is 3.0% larger. Its gap on the k-mesh is then 3.13 eV. That gives a mean electronic permittivity of 3.24 and a static one of 9.05, with the lowest vibration at 12 cm⁻¹. That relaxation, and any run in PBEsol with phonons or Berry phases, count in this record's times, but not in its values.", "The remaining notes are on the crystal's structure and ground state.", "The crystal's relaxation began in space group P6_3/mmc with 10 atoms in the primitive cell, and didn't keep that symmetry."]}, "run_times": {"this_property": ["r²SCAN+U+rVV10 finite-difference Γ-point phonons with their ground state (20 atoms, 30 k-points, spin-polarised): 3.9 h on 16 vCPUs (AMD EPYC).", "r²SCAN+U+rVV10 single point with Berry-phase polarisation, 61 runs (20 atoms, 60 k-points, spin-polarised): 49 s to 2.2 min each on 16 vCPUs (AMD EPYC), summing to 94 min.", "HSE06 single point (20 atoms, 8 k-points, spin-polarised): 21 min on 16 vCPUs (AMD EPYC).", "HSE06 DFPT permittivity and Born charges with their ground state (20 atoms, 8 k-points, further k-points of its own for the field's response, spin-polarised): 10 min on 32 vCPUs (AMD EPYC).", "PBEsol+U single point, 4 runs (20 atoms, spin-polarised): from 16 s (12 k-points, light settings) to 53 s (18 k-points) on 4 vCPUs (AMD EPYC), summing to 1.9 min.", "PBEsol+U single point (20 atoms, 72 k-points, spin-polarised): 51 s on 16 vCPUs (AMD EPYC).", "PBEsol+U search for the lowest filling of the orbitals, 2 runs (20 atoms, 4 k-points, spin-polarised, light settings): 32 to 89 s each on 4 vCPUs (AMD EPYC).", "PBEsol+U relaxation (20 atoms, 18 k-points, spin-polarised, 6 steps): 27 s on 16 vCPUs (AMD EPYC).", "PBEsol+U single point with band energies, 2 runs (20 atoms, 72 k-points, spin-polarised): 31 s (bands at 37 k-points) and 45 s (bands at 72 k-points) on 16 vCPUs (AMD EPYC).", "PBEsol+U DFPT Γ-point phonons, permittivity and Born charges with their ground state (20 atoms, 18 k-points, 6×6×6 k-mesh for the field's response in a reduced basis, spin-polarised): 20 min on 32 vCPUs (AMD EPYC).", "Together these used 110 vCPU-hours."]}}